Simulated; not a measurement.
{"formula": "NaPuBe2H8", "space_group": "P-3", "property": "magnetic ground state among collinear orders", "method": {"name": "r²SCAN", "program": "dft", "known_error": "On compounds of Ce, Yb and the actinides in our tests, it told rightly whether a magnet has a net moment or is an antiferromagnet in 29 of 41, and gave moments to 30 of 43 that have no magnetic order."}, "notes": ["The moments are spins alone, and a site's is that within a sphere whose radius is about 0.4 of its atom's shortest bond.", "The values with spin–orbit coupling rest on a further run, with no atom moved and the spins started along c. All the others leave it out. A small change in an actinide's spin doesn't show that the coupling matters little.", "The polarisation is averaged over about 0.1 eV.", "A partly filled 5f shell has several states in r²SCAN, and a calculation can end in one that is up to 0.1 eV per atom above the lowest, with another gap and another ranking of the magnetic orders. In our tests, r²SCAN's volumes for metals with moments on plutonium ran from 6% too small to 10% too large.", "The moments on plutonium are the spins alone, without the orbital moment, which opposes the spin and is usually as large or larger. The real moments on plutonium, and their order, may be quite different, and in many such metals they vanish. With five 5f electrons plutonium's real moment is about 1 μB at most, and with six it is zero, so a larger spin here doesn't mean a larger real moment.", "r²SCAN can give a metal moments that are too large, or that the real one lacks, and can choose the wrong order."], "caution": "Some of these results are doubtful; see the notes after them.", "values": {"magnetic_order": "ferromagnetic", "kind_of_order_is_decided_in_this_method": false, "net_moment_μB_per_formula_unit": 5.0, "magnetisation_T": 0.46, "site_moments_μB": {"Pu": 4.33}, "spin_polarisation_at_fermi_level_percent": 100, "whole_band_gap_of_the_insulating_spin_eV": 4.52, "with_spin_orbit": {"sizes_of_spin_moments_μB": {"Pu": 4.18}, "net_spin_moment_μB_per_formula_unit": 4.88}, "without_it_on_the_same_k_points": {"sizes_of_spin_moments_μB": {"Pu": 4.33}, "net_spin_moment_μB_per_formula_unit": 5.0}, "list_of_orders": [{"order": "spins opposed in none of the Pu–Pu pairs at 4.51 Å and all at 7.18 Å", "energy_meV_per_magnetic_atom": 0.0}, {"order": "parallel spins", "energy_meV_per_magnetic_atom": 0}, {"order": "spins opposed in 1/3 of the Pu–Pu pairs at 4.51 Å and all at 7.18 Å", "energy_meV_per_magnetic_atom": 12.0}, {"order": "spins opposed in 2/3 of the Pu–Pu pairs at 4.51 Å and none at 7.18 Å", "energy_meV_per_magnetic_atom": 22}]}, "structure": {"cell": {"a": 4.505, "c": 7.181}, "sites": [["Na", "1a", 0, 0, 0], ["Pu", "1b", 0, 0, 0.5], ["Be", "2d", "1/3", "2/3", 0.2949], ["H", "2d", "1/3", "2/3", 0.4996], ["H", "6g", 0.0898, 0.3292, 0.2437]], "relaxed_in": "r²SCAN", "starting_structure": "a calculated one from the Alexandria database"}, "ground_state": {"method": "r²SCAN", "program": "dft", "energy_above_hull_meV_per_atom": 24}, "notes_on_the_results": {"notes": ["By their coarse meshes of k-points, the list's energies can be several meV off.", "The magnetic order is undecided, since the lowest states are too close to rank with confidence. One of them has opposed spins and no net moment, and the values are for another.", "No state is clearly lower than this one, of those found from five collinear starts. The list's distances and energies, per Pu, are from rougher runs with fewer k-points, on the structure relaxed from parallel spins. With the full k-points, and relaxed only where that promised a gain, the best other state lies 0.1 meV per Pu lower. That is so slight that parallel spins are shown by convention. The list leaves out further states, from +22 up.", "It is a half-metal, with its gap in the minority spin. DFT can miss strong correlation in the 5f bands of plutonium, so the real states at the Fermi level may be quite different.", "The ground state's bands, in r²SCAN, touch or overlap only slightly, and that functional can close a real gap.", "Spin–orbit coupling takes the ground state's density of states at the Fermi level from 0.03 to 0.26 per eV per atom."]}}